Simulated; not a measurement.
{"formula": "Pd6Au5In", "space_group": "Immm", "property": "electric field gradients and quadrupole couplings", "method": {"name": "r²SCAN", "program": "dft", "known_error": "In our tests on 74 crystals, 83 quadrupole couplings of various elements lay typically 10% from the measured ones, and within 25% four times in five, though small ones can be far off."}, "notes": ["Spin–orbit coupling is left out, which can move the gradients at and beside Au and In. In our tests it moved some heavy elements' by next to nothing, and Bi's in Bi₂Se₃ by over half."], "caution": "Some of these results are doubtful; see the notes after them.", "values": {"sites": null}, "structure": {"cell": {"a": 4.249, "b": 7.279, "c": 12.693}, "sites": [["Pd", "4g", 0, 0.2555, 0], ["Pd", "8l", 0, 0.2471, 0.3349], ["Au", "2b", 0, 0.5, 0.5], ["Au", "4i", 0, 0, 0.1654], ["Au", "4j", 0.5, 0, 0.3295], ["In", "2c", 0.5, 0.5, 0]], "relaxed_in": "r²SCAN", "starting_structure": "a calculated one from the Alexandria database"}, "ground_state": {"method": "r²SCAN", "program": "dft", "energy_above_hull_meV_per_atom": 1, "magnetic_order": "none"}, "notes_on_the_results": {"notes": ["The gradients are for atoms at rest. Vzz is the tensor's principal value of largest size, in 10²¹ V/m², and η its asymmetry. C_Q is the size of eQVzz/h, for ¹⁹⁷Au, which has spin 3/2 and Q = +547 mb (Stone, IAEA, INDC(NDS)-0833, 2021). A site's number counts its element's sites in the structure's order. None is given as a value, since a gradient at Au didn't settle.", "At Au1, Vzz = −2.06 along c and η = 0.83, so ¹⁹⁷Au has C_Q = 27.3 MHz and its NQR line at 15.1 MHz. A coarser mesh of k-points changes it by 8%.", "The gradient at Au2 didn't settle, since its Vzz of about +0.49 changes by 0.21 on a coarser mesh of k-points.", "At Au3, Vzz = +2.79 along c and η = 0.62, so ¹⁹⁷Au has C_Q = 36.9 MHz and its NQR line at 19.6 MHz. A coarser mesh of k-points changes it by 5%.", "By Löwdin's projections, Au1's d orbitals hold 9.74 electrons, and dxy + dx²−y² − (dxz + dyz)/2 − dz² is 0.00, with z along the axis of Vzz; Au3's d orbitals hold 9.72 electrons, and dxy + dx²−y² − (dxz + dyz)/2 − dz² is +0.01, with z along the axis of Vzz. These counts move charge from anions to cations, so they compare only between sites with like neighbours, and to about 0.03 electron. A positive imbalance makes Vzz more positive, but uneven p orbitals, which aren't counted, often outweigh it.", "Vzz at other sites: Pd1 −4.01, Pd2 +2.91, In −3.31.", "At another element's site that isn't called unsure, a coarser mesh of k-points may change the gradient by up to a quarter, or by 0.04 × 10²¹ V/m² where it is small."]}, "run_times": {"this_property": ["r²SCAN single point with electric field gradients, 2 runs (12 atoms, 800 eV cutoff): 19 s (480 k-points) and 43 s (960 k-points) on 16 vCPUs (AMD EPYC).", "r²SCAN single point (12 atoms, 480 k-points): 17 s on 16 vCPUs (AMD EPYC).", "Together these used 21 vCPU-minutes."]}}